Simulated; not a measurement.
{"formula": "C4H8MnN2O6", "space_group": "C2/c", "property": "magnetic ground state among collinear orders", "method": {"name": "r²SCAN+U+rVV10 (U = 1.7 eV on Mn)", "program": "dft", "known_error": "On oxides and halides with a U in our tests, it told rightly whether a magnet has a net moment or is an antiferromagnet in 158 of 184, missed measured ordered moments by 0.3 μB on average, and gave an order to 10 of 11 that really have none. Its competing phases and elements may have used one too. Put on one zero, their energies agreed within 0.13 meV per atom in nine of ten, but about one magnetic run in fifty ended in another state."}, "notes": ["The moments are spins alone, and a site's is that within a sphere whose radius is about 0.4 of its atom's shortest bond.", "In our tests on oxides of divalent Mn or Ni, the gap in r²SCAN with a U was mostly too narrow, by up to 1.8 eV."], "caution": "Some of these results are doubtful; see the notes after them.", "structure": {"cell": {"a": 12.72, "b": 8.755, "c": 8.089, "beta": 115}, "sites": [["N", "8f", 0.0704, 0.2085, 0.3978], ["H", "4e", 0, 0.4031, 0.25], ["H", "4e", 0, 0.6897, 0.25], ["H", "8f", 0.076, 0.0917, 0.3972], ["H", "8f", 0.1215, 0.2693, 0.512], ["H", "8f", 0.2476, 0.0671, 0.6738], ["Mn", "4c", 0.25, 0.25, 0], ["C", "4e", 0, 0.279, 0.25], ["C", "4e", 0, 0.8156, 0.25], ["C", "8f", 0.2092, 0.4928, 0.7062], ["O", "8f", 0.09, 0.1176, 0.86], ["O", "8f", 0.1639, 0.4461, 0.0517], ["O", "8f", 0.2078, 0.3513, 0.7343]], "relaxed_in": "r²SCAN+U+rVV10 (U = 1.7 eV on Mn)", "starting_structure": "a measured one from the Crystallography Open Database"}, "values": {"magnetic_order": "antiferromagnetic", "kind_of_order_is_decided_in_this_method": true, "net_moment_μB_per_formula_unit": 0.0, "site_moments_μB": {"Mn": [4.28, -4.28]}, "list_of_orders": [{"order": "the ground state's order (spins opposed in all of the Mn–Mn pairs at 5.92 Å and all at 5.96 Å)", "energy_meV_per_magnetic_atom": -3.2}, {"order": "spins opposed in none of the Mn–Mn pairs at 5.92 Å and all at 5.96 Å", "energy_meV_per_magnetic_atom": -2.3}, {"order": "spins opposed in all of the Mn–Mn pairs at 5.92 Å and half at 5.96 Å", "energy_meV_per_magnetic_atom": -2.1}, {"order": "spins opposed in half of the Mn–Mn pairs at 5.92 Å and half at 5.96 Å", "energy_meV_per_magnetic_atom": -1.6}, {"order": "parallel spins", "energy_meV_per_magnetic_atom": 0}]}, "ground_state": {"method": "r²SCAN+U+rVV10", "program": "dft", "energy_above_hull_meV_per_atom": 125}, "notes_on_the_results": {"notes": ["By their coarse meshes of k-points, the list's energies can be several meV off.", "Its volume ends 6% smaller than in the measured structure from which it began.", "Spins are opposed in all of the Mn–Mn pairs at 5.92 Å and in all at 5.96 Å. The spins form alternating (001) layers, 3.7 Å apart.", "This is the lowest state found from seven collinear starts. The list's distances and energies, per Mn, are from rougher runs with fewer k-points, on the structure relaxed from parallel spins. With the full k-points, and relaxed only where that promised a gain, this state lies 3.2 meV per Mn below parallel spins. Relaxing this order promised next to no gain, so its structure is the one to which the parallel start relaxed. In rougher runs, whose k-points may differ, another magnetic order has nearly the lowest one's energy, and a gap in r²SCAN+U+rVV10 that is about 0.3 eV narrower. The list leaves out further states, from −1.1 up."]}}